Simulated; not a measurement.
{"formula": "TaAl", "space_group": "Cmcm", "property": "relaxed structure and formation energy", "method": {"name": "r²SCAN", "program": "dft", "known_error": "On alloys and other crystals with few anions or none in our tests, it missed measured formation enthalpies by 0.05 eV per atom and volumes by 1.5% on average. Its competing phases and elements may have used any of our builds. Put on one zero, their energies agreed within 0.13 meV per atom in nine of ten, but about one magnetic run in fifty ended in another state."}, "notes": ["The values with spin–orbit coupling rest on a further run, with no atom moved. All the others leave it out.", "The hull is built from a list of measured and predicted phases of these elements, in the same method. Most of those were relaxed by a learned potential and then loosely by DFT, which in a few left the potential's cell as it was.", "In our tests the cohesive energies of 22 transition metals missed by 0.4 eV per atom on average, and a compound carries its elements' errors in proportion.", "The states at the Fermi level are averaged over about 0.1 eV.", "The formation energy is relative to bcc Ta and fcc Al."], "caution": "Some of these results are doubtful; see the notes after them.", "structure": {"cell": {"a": 2.898, "b": 10.478, "c": 4.356}, "sites": [["Ta", "4c", 0, 0.1717, 0.25], ["Al", "4c", 0, 0.4312, 0.25]], "relaxed_in": "r²SCAN", "before_relaxation": {"source": "a guess, made by putting other elements into a known structure and scaling its cell", "space_group": "Cmcm", "cell": {"a": 3.512, "b": 10.054, "c": 3.795}, "sites": [["Ta", "4c", 0, 0.1595, 0.25], ["Al", "4c", 0, 0.4224, 0.25]]}}, "values": {"formation_energy_eV_per_atom": -0.254, "energy_above_hull_meV_per_atom": 75, "cohesive_energy_eV_per_atom": 6.03, "band_gap_eV": 0.0, "states_at_fermi_level_per_eV_per_atom": 0.47, "unenhanced_sommerfeld_coefficient_mJ_per_K2_per_mol_of_atoms": 1.12, "density_g_per_cm3": 10.44, "volume_Å3_per_atom": 16.54, "magnetic_order": "none", "formation_energy_with_spin_orbit_eV_per_atom": -0.262, "band_gap_with_spin_orbit_eV": 0.0, "states_at_fermi_level_with_spin_orbit_per_eV_per_atom": 0.46, "dimensions_of_bonding": 3, "is_polar": false, "nearest_neighbours_Å": {"Al–Al": 2.61, "Ta–Al": 2.72}, "neighbours": {"Ta": "7 Al (1 at 2.72, 4 at 2.83 and 2 at 2.91 Å) and 6 Ta (2 at 2.90 and 4 at 3.09 Å)", "Al": "4 Al (2 at 2.61 and 2 at 2.90 Å) and 7 Ta (1 at 2.72, 4 at 2.83 and 2 at 2.91 Å)"}, "lowest_mixture_of_other_formulas": [{"formula": "Ta2Al", "space_group": "P4_2/mnm", "share_of_atoms": 0.6, "formation_energy_eV_per_atom": -0.302, "structure_is_from": "the Materials Project"}, {"formula": "TaAl3", "space_group": "I4/mmm", "share_of_atoms": 0.4, "formation_energy_eV_per_atom": -0.369, "structure_is_from": "the Materials Project"}], "energy_above_that_mixture_meV_per_atom": 75}, "measured": ["Measured on TaAl (phase not stated): band gap 0 eV (metallic, no gap).", "Measured on TaAl (phase not stated): formation enthalpy -19.2 kcal/mol, or -0.416 eV/atom (298 K).", "Measured on TaAl (phase not stated): formation enthalpy -19.2 kcal/mol (298 K)."], "notes_on_the_results": {"notes": ["DFT reaches this structure both by itself and after a learned potential has taken the relaxation's first steps. No distortion of lower symmetry was looked for, except any that an order of spins or orbitals brings, so the crystal may be unstable against one.", "The crystal's relaxation moved far from the starting structure.", "Another structure of this formula, one built by analogy with a form of VAl, in space group Cmmm, lies 24 meV per atom below the crystal. That structure has a formation energy of −0.278 eV per atom and 16.6 Å³ per atom, and is listed with 2 atoms in its primitive cell. On its own mesh of k-points, that structure's gap is zero in r²SCAN.", "No lower state came from starting with parallel spins."]}, "run_times": {"relaxation_and_ground_state": ["The learned potential PET-MAD, first guess at the structure, which DFT may not use (4 atoms): 11 s on 4 vCPUs (Intel Xeon).", "r²SCAN single point, 5 runs (4 atoms): from 4 s (144 k-points, spin-polarised) to 6 s (480 k-points, spin-polarised, light settings) on 4 vCPUs (AMD EPYC), summing to 24 s.", "r²SCAN relaxation, 4 runs (4 atoms): from 7 s (216 k-points, 6 steps) to 16 s (576 k-points, 12 steps) on 4 vCPUs (AMD EPYC), summing to 43 s.", "r²SCAN relaxation (4 atoms, 3,600 k-points, 8 steps): 10 s on 16 vCPUs (AMD EPYC).", "r²SCAN single point with band energies (4 atoms, 756 k-points, bands at 509 k-points): 8 s on 4 vCPUs (AMD EPYC).", "r²SCAN single point with density of states (4 atoms, 2,058 k-points): 11 s on 4 vCPUs (AMD EPYC).", "r²SCAN+SOC single point with density of states (4 atoms, 2,058 k-points): 14 s on 16 vCPUs (AMD EPYC).", "Together these used 13 vCPU-minutes."]}}